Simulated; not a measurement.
{"series": "Nb adatoms on α-quartz SiO₂(0001), with different endings", "what_changes": "the surface's ending", "about": "These values are gathered from the members' own records, and the series may have further members that aren't given here. A pair of members is compared in the methods that have both. The methods disagree on it if two put it in opposite orders, each by more than any stated margin, and it's otherwise too close to tell if one is within that margin. Signs are counted likewise. A percentage is null where the mean size is within the margin. Agreement between methods doesn't show that they're right.", "quantities": [{"quantity": "adsorption energy, in eV", "methods_and_checks": ["Plane-wave PAW in the DFT code. Sites and paths were searched on a learned potential that was corrected to each member's first method, and were converged in every semilocal one, while any hybrid's values are single points. An adsorption energy is from the clean slab and the free atom, and is negative where the atom binds. Against 26 measured adsorption energies of metal atoms, nearly all on metals, r²SCAN+rVV10's median error is 26% (0.53 eV; always guessing the measured median gives 15%), and it binds too strongly in 21. That misses our mark of 10%."], "members": [{"member": "bare α-quartz SiO₂(0001), closed by siloxane bridges", "note": "Its own record lists a doubt.", "r²SCAN+rVV10": -0.535, "rev-vdW-DF2": -0.534, "PBEsol": -0.47, "HSE06+D3(BJ)": -0.594}, {"member": "α-quartz SiO₂(0001) with 9.7 geminal silanols per nm²", "note": "Its own record lists a doubt, and the adatom is only metastable on the surface. A rearranged structure has an adsorption energy of -5.53 eV in r²SCAN+rVV10. Its lowest site has opened a bond of the surface's caps.", "r²SCAN+rVV10": -3.56, "rev-vdW-DF2": -3.711, "PBEsol": -3.754, "HSE06+D3(BJ)": -3.548}], "agreement": {"margin": 0.02, "all methods": {"on_each_member's_sign": {"agree": 2, "disagree": 0}, "on_each_pair's_order": {"agree": 1, "disagree": 0}}, "rev-vdW-DF2 against r²SCAN+rVV10": {"on_each_member's_sign": {"agree": 2, "disagree": 0}, "on_each_pair's_order": {"agree": 1, "disagree": 0}, "mean_difference": -0.075, "mean_absolute_difference_as_percent_of_the_mean_size": 3.7, "mean_absolute_difference_in_changes_between_members_as_percent_of_their_mean_size": 5.0}, "PBEsol against r²SCAN+rVV10": {"on_each_member's_sign": {"agree": 2, "disagree": 0}, "on_each_pair's_order": {"agree": 1, "disagree": 0}, "mean_difference": -0.0645, "mean_absolute_difference_as_percent_of_the_mean_size": 6.3, "mean_absolute_difference_in_changes_between_members_as_percent_of_their_mean_size": 8.6}, "HSE06+D3(BJ) against r²SCAN+rVV10": {"on_each_member's_sign": {"agree": 2, "disagree": 0}, "on_each_pair's_order": {"agree": 1, "disagree": 0}, "mean_difference": -0.0235, "mean_absolute_difference_as_percent_of_the_mean_size": 1.7, "mean_absolute_difference_in_changes_between_members_as_percent_of_their_mean_size": 2.3}}}]}